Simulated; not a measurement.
{"formula": "BiCuPdSe3", "space_group": "P2_12_12_1", "property": "elastic stiffness", "method": {"name": "r²SCAN, from the stresses under strains of about 1% with the atoms relaxed, at 0 K", "program": "dft", "known_error": "In our tests of r²SCAN on semiconductors and insulators without moments, the bulk modulus was typically 6% from the measured one (167 crystals), and the shear modulus 4%, mostly too high (57)."}, "notes": ["The constants are the independent ones, in Voigt's notation, with x along a and y in the plane of a and b.", "The first three moduli are a polycrystal's, as Hill's means of Reuss's and Voigt's bounds, and they give the sound speeds and the Debye temperature. The hydrostatic bulk modulus is a single crystal's, in the limit of zero pressure. The minimum conductivity is Cahill's estimate of what vibrations alone would carry in the same solid fully disordered, at high temperature, and isn't the crystal's.", "An elastically stable crystal can still have unstable vibrations.", "The values leave out spin–orbit coupling.", "The remaining notes are on the crystal's structure and ground state.", "r²SCAN puts Cu's and Ag's filled d levels too high, so such a compound's gap is typically 0.6 to 1.1 eV too narrow, and can close."], "caution": "The crystal's structure or ground state is in some doubt; see the notes after the results.", "values": {"bulk_modulus_GPa": 47.0, "shear_modulus_GPa": 18.0, "young_modulus_GPa": 47.9, "poisson_ratio": 0.33, "elastically_stable": true, "elastic_constants_GPa": {"C11": 48.8, "C12": 35.2, "C13": 42.8, "C22": 76.6, "C23": 39.0, "C33": 80.6, "C44": 14.3, "C55": 27.6, "C66": 26.7}, "density_g_per_cm3": 7.38, "hydrostatic_bulk_modulus_GPa": 45.1, "bulk_modulus_bounds_GPa": [45.1, 48.9], "shear_modulus_bounds_GPa": [16.3, 19.7], "universal_anisotropy_index": 1.1, "bulk_over_shear_modulus": 2.61, "young_moduli_along_x_y_z_GPa": [22.4, 49.7, 41.8], "linear_compressibilities_along_x_y_z_per_TPa": [15.1, 5.14, 1.88], "longitudinal_sound_speed_km_per_s": 3.1, "transverse_sound_speed_km_per_s": 1.56, "mean_sound_speed_km_per_s": 1.75, "debye_temperature_K": 183, "minimum_lattice_thermal_conductivity_W_per_m_K": 0.43}, "structure": {"cell": {"a": 5.125, "b": 8.054, "c": 13.437}, "sites": [["Bi", "4a", 0.0879, 0.1216, 0.1326], ["Cu", "4a", 0.0301, 0.1147, 0.4393], ["Pd", "4a", 0.0068, 0.6342, 0.7503], ["Se", "4a", 0.2284, 0.1331, 0.9124], ["Se", "4a", 0.2331, 0.6331, 0.9142], ["Se", "4a", 0.2463, 0.3822, 0.7026]], "relaxed_in": "r²SCAN", "starting_structure": "a measured one from the Crystallography Open Database"}, "ground_state": {"method": "r²SCAN", "program": "dft", "energy_above_hull_meV_per_atom": 0, "magnetic_order": "none"}, "notes_on_the_results": {"notes": ["The remaining notes are on the crystal's structure and ground state.", "The ground state's band edges weren't searched for again with spin–orbit coupling, so its gap with that may be too wide."]}, "run_times": {"this_property": ["r²SCAN relaxation in a fixed cell for the elastic constants, 7 runs (24 atoms, 120 k-points): from 79 s (3 steps) to 3.5 min (6 steps) on 16 vCPUs (AMD EPYC), summing to 20 min.", "r²SCAN single point for the elastic constants (24 atoms, 120 k-points): 33 s on 16 vCPUs (AMD EPYC).", "Together these used 5.4 vCPU-hours."]}}